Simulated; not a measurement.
{"formula": "LiZnNbO4", "space_group": "P4_322", "property": "electric field gradients and quadrupole couplings", "method": {"name": "r²SCAN", "program": "dft", "known_error": "In our tests on 74 crystals, 83 quadrupole couplings of various elements lay typically 10% from the measured ones, and within 25% four times in five, though small ones can be far off."}, "notes": ["The gradients are for atoms at rest. Vzz is the tensor's principal value of largest size. A coupling is the size of eQVzz/h, for the isotope's tabulated quadrupole moment Q (Stone, IAEA, INDC(NDS)-0833, 2021). A site's number counts its element's sites in the structure's order.", "The remaining notes are on the crystal's structure and ground state.", "In a wide-gap oxide of Ti, V, Nb, Ta, Mo or W, the gap in r²SCAN is typically 0 to 15% below the measured edge of absorption, by our tests."], "structure": {"cell": {"a": 6.075, "c": 8.356}, "sites": [["Li", "4a", 0, 0.2153, 0], ["Zn", "4c", 0.2589, 0.2589, 0.625], ["Nb", "4b", 0.5, 0.2128, 0], ["O", "8d", 0.0163, 0.2631, 0.2529], ["O", "8d", 0.2657, 0.4816, 0.0159]], "relaxed_in": "r²SCAN", "starting_structure": "a measured one from the Crystallography Open Database"}, "values": {"sites": {"Li": {"Vzz_1e21_V_per_m2": 0.062, "asymmetry": 0.8, "isotope": "7Li", "quadrupole_coupling_size_MHz": 0.06, "highest_NQR_line_MHz": 0.033}, "Zn": {"Vzz_1e21_V_per_m2": 0.85, "asymmetry": 0.42, "isotope": "67Zn", "quadrupole_coupling_size_MHz": 2.51, "highest_NQR_line_MHz": 0.728}, "Nb": {"Vzz_1e21_V_per_m2": -3.1, "asymmetry": 0.79, "Vzz_axis": "towards a neighbouring O", "isotope": "93Nb", "quadrupole_coupling_size_MHz": 24.0, "highest_NQR_line_MHz": 3.79}, "O1": {"Vzz_1e21_V_per_m2": 3.95, "asymmetry": 0.52, "isotope": "17O", "quadrupole_coupling_size_MHz": 2.44, "highest_NQR_line_MHz": 0.699}, "O2": {"Vzz_1e21_V_per_m2": 3.89, "asymmetry": 0.33, "isotope": "17O", "quadrupole_coupling_size_MHz": 2.41, "highest_NQR_line_MHz": 0.708}}}, "ground_state": {"method": "r²SCAN", "program": "dft", "energy_above_hull_meV_per_atom": 0, "magnetic_order": "none"}, "notes_on_the_results": {"notes": ["By Löwdin's projections, Nb's d orbitals hold 3.08 electrons, and dxy + dx²−y² − (dxz + dyz)/2 − dz² is +0.02, with z along the axis of Vzz. These counts move charge from anions to cations, so they compare only between sites with like neighbours, and to about 0.03 electron. A positive imbalance makes Vzz more positive, but uneven p orbitals, which aren't counted, often outweigh it."]}, "run_times": {"this_property": ["r²SCAN single point with electric field gradients (28 atoms, 150 k-points): 35 s on 4 vCPUs (AMD EPYC).", "r²SCAN single point (28 atoms, 150 k-points): 41 s on 4 vCPUs (AMD EPYC).", "Together these used 5.1 vCPU-minutes."]}}